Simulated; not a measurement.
{"material": "amorphous Hf₀.₉Er₀.₁O₁.₉₅ on GaN", "family": "amorphous insulators on GaN and silicon carbide", "design": {"channel": "GaN", "host": "Hf", "guest": "Er", "share": 0.1, "nitrogen": 0}, "what": "one cell of amorphous Hf₀.₉Er₀.₁O₁.₉₅", "formula": "Er4Hf31O68", "method": "Quenched from the melt with the learned potential PET-MAD, which also gave the vibrations, and relaxed with its cell in r²SCAN (our DFT code). The gap with vibrations is from one snapshot, so its difference from the gap at rest is noisy. A gap is at Γ. It passes over one filled level for every 20 anions, and up to as many empty ones that are spread over fewer than ten atoms. The optical permittivity is from r²SCAN in VASP.", "check_against_measurements": {"summary": "Barriers for holes were compared with 18 photoemission values from three groups, mostly of simple oxides on GaN. A change of insulator within one group's values was 0.63 eV off, against 1.03 eV for predicting no change, but among the metal oxides alone it was hardly better than predicting no change. Barriers for electrons failed the same check (1.6 eV off, no better than no change), and oxynitrides, the interface's own dipole and the other properties are unchecked.", "properties": {"barrier for holes": {"bar": "missed, with an error in a change of 0.63 eV, where 0.5 was allowed and predicting no change gives 1.03", "least_change_taken_as_resolved": "0.65 eV"}}, "failed": {"barrier for electrons": "an error in a change of 1.63 eV, against a bar of 0.50 and 1.60 for predicting no change"}}, "known_limit": "Against 12 measured cases on GaN and SiC, ten of this method's conduction edges were within about 0.8 eV, as often high as low. MgO's was about 3 eV too low, and that of an oxide of Al and Ti 1.5 eV too high. So a change in the barrier for electrons between insulators was no better than predicting none. Where our DFT code holds a lanthanide's 4f shell in the core, it uses pslibrary's PAW files with an added f projector. That projector was set by agreement with VASP, so a repeat in VASP isn't wholly independent.", "caveats": ["The learned potential treated Er as Y. DFT has Er with its 4f shell in the core, so the edges leave out any 4f levels.", "By our own rule, a cell is partly crystallised if its cations' strongest Bragg peak is over half a perfect crystal's. Glassy ones have 0.15 to 0.4 of it, and some lie between.", "The hybrid's gaps of these glasses can miss those of real films by about 2 eV either way. Silica's is 9.9 eV against a measured 8.9 (Afanas'ev and Stesmans, 2000), and MgO's barriers on GaN are 2.3 eV for holes and 0.1 for electrons, against a measured 1.2 and 2.8 (Supardan and colleagues, 2019)."], "quench_ps": 14.1, "partly_crystallised": false, "density_g_cm3": 8.841, "optical_permittivity_zz": 4.024, "gap_ev": {"r2scan": 4.452, "hse06": 5.507, "dielectric_dependent_pbe0": 6.252, "dielectric_dependent_pbe0_with_vibrations": 5.961}, "cations": {"Er": {"anions_around": 7.0, "median_bond_angstrom": 2.275}, "Hf": {"anions_around": 6.484, "median_bond_angstrom": 2.111}}, "largest_force_left_ev_angstrom": 0.023, "structure_from_learned_potential": {"lattice_angstrom": [[11.158, 0.0, 0.0], [0.0, 11.158, 0.0], [0.0, 0.0, 11.158]], "sites_fractional": [["O", 0.5568, 0.5477, 0.0149], ["O", 0.733, 0.701, 0.0038], ["O", 0.4547, 0.73, 0.1237], ["O", 0.3715, 0.3337, 0.7425], ["Hf", 0.9128, 0.7008, 0.0473], ["Hf", 0.5492, 0.9608, 0.7546], ["O", 0.5758, 0.5545, 0.2873], ["Hf", 0.4781, 0.1564, 0.0498], ["O", 0.1774, 0.6936, 0.6857], ["O", 0.7296, 0.0358, 0.3711], ["Hf", 0.4581, 0.4845, 0.6315], ["O", 0.8639, 0.1297, 0.049], ["Hf", 0.9645, 0.6067, 0.3091], ["O", 0.5713, 0.1163, 0.6409], ["O", 0.0133, 0.4206, 0.3247], ["Hf", 0.3673, 0.7405, 0.7045], ["Hf", 0.7259, 0.6435, 0.5949], ["Hf", 0.217, 0.1677, 0.169], ["O", 0.6331, 0.2456, 0.1068], ["Hf", 0.2338, 0.2779, 0.6358], ["O", 0.8525, 0.5244, 0.6367], ["Hf", 0.1923, 0.4673, 0.3893], ["O", 0.8795, 0.7648, 0.5954], ["Er", 0.3138, 0.8651, 0.9827], ["O", 0.905, 0.8472, 0.9352], ["O", 0.4023, 0.2124, 0.2055], ["O", 0.9754, 0.7973, 0.373], ["O", 0.8119, 0.2739, 0.2562], ["O", 0.2716, 0.8833, 0.7888], ["O", 0.4831, 0.0723, 0.4079], ["Hf", 0.6126, 0.6499, 0.871], ["O", 0.9602, 0.5425, 0.128], ["O", 0.4937, 0.3223, 0.9394], ["Hf", 0.4917, 0.6633, 0.4084], ["O", 0.7297, 0.4688, 0.1586], ["O", 0.3797, 0.6422, 0.552], ["O", 0.8204, 0.5253, 0.403], ["O", 0.9528, 0.0467, 0.848], ["O", 0.5595, 0.2906, 0.385], ["O", 0.0786, 0.0384, 0.1932], ["Hf", 0.5426, 0.2452, 0.7708], ["Hf", 0.2959, 0.6309, 0.1601], ["Hf", 0.7773, 0.8488, 0.3305], ["Er", 0.4573, 0.92, 0.2272], ["O", 0.3018, 0.1489, 0.5331], ["O", 0.6238, 0.8104, 0.249], ["O", 0.0227, 0.8131, 0.1353], ["Hf", 0.386, 0.2358, 0.3833], ["O", 0.861, 0.3577, 0.9806], ["Hf", 0.6444, 0.1549, 0.4772], ["Hf", 0.1283, 0.8892, 0.2806], ["O", 0.1784, 0.8743, 0.4708], ["O", 0.3027, 0.4789, 0.0664], ["O", 0.4409, 0.8965, 0.6236], ["O", 0.493, 0.8071, 0.8492], ["O", 0.3495, 0.5673, 0.3282], ["O", 0.8195, 0.6988, 0.2241], ["O", 0.2691, 0.031, 0.3174], ["Hf", 0.6915, 0.4172, 0.3383], ["Hf", 0.9391, 0.3617, 0.1576], ["O", 0.1435, 0.6033, 0.2597], ["O", 0.3592, 0.5755, 0.7918], ["O", 0.8358, 0.9501, 0.1854], ["Er", 0.8907, 0.4798, 0.8168], ["O", 0.1406, 0.9723, 0.9711], ["O", 0.4181, 0.8296, 0.3956], ["O", 0.2877, 0.2189, 0.0032], ["O", 0.2269, 0.6908, 0.9866], ["Hf", 0.1675, 0.6065, 0.8446], ["Hf", 0.9711, 0.9784, 0.0485], ["O", 0.2596, 0.8182, 0.1913], ["O", 0.0786, 0.269, 0.1168], ["O", 0.5908, 0.532, 0.5035], ["O", 0.6739, 0.7566, 0.4633], ["O", 0.0323, 0.8962, 0.6852], ["O", 0.7012, 0.491, 0.8515], ["Hf", 0.0564, 0.7603, 0.5517], ["O", 0.5574, 0.6384, 0.6949], ["O", 0.2279, 0.3008, 0.3129], ["Hf", 0.3106, 0.375, 0.9297], ["O", 0.6943, 0.2305, 0.8626], ["Hf", 0.6324, 0.6537, 0.1508], ["O", 0.5909, 0.0313, 0.1287], ["O", 0.7514, 0.7185, 0.7692], ["O", 0.3501, 0.3874, 0.5058], ["O", 0.4857, 0.0817, 0.8666], ["O", 0.3589, 0.0196, 0.0864], ["Hf", 0.8663, 0.2038, 0.8715], ["Hf", 0.6634, 0.3937, 0.0052], ["Hf", 0.8642, 0.8628, 0.7596], ["Hf", 0.1287, 0.9988, 0.796], ["O", 0.7629, 0.2866, 0.4832], ["Er", 0.9231, 0.3871, 0.5259], ["O", 0.0655, 0.5952, 0.4748], ["O", 0.1683, 0.1586, 0.7438], ["O", 0.9211, 0.3031, 0.7363], ["O", 0.159, 0.4295, 0.8396], ["O", 0.1192, 0.371, 0.5419], ["Hf", 0.3406, 0.9695, 0.479], ["O", 0.5874, 0.3688, 0.6609], ["Hf", 0.7433, 0.1127, 0.1857], ["O", 0.7242, 0.9664, 0.7468], ["O", 0.9935, 0.6292, 0.8914]]}, "structure_after_r2scan": {"lattice_angstrom": [[11.137, 0.004, 0.011], [0.004, 10.875, -0.251], [0.011, -0.251, 11.312]], "sites_fractional": [["O", 0.553, 0.5491, 0.0119], ["O", 0.7371, 0.68, 0.9966], ["O", 0.451, 0.7358, 0.1205], ["O", 0.388, 0.3353, 0.74], ["Hf", 0.9144, 0.6951, 0.0493], ["Hf", 0.5491, 0.9566, 0.755], ["O", 0.5748, 0.5651, 0.2843], ["Hf", 0.4797, 0.1549, 0.0499], ["O", 0.1742, 0.6849, 0.6869], ["O", 0.7273, 0.0484, 0.3724], ["Hf", 0.4683, 0.4764, 0.6223], ["O", 0.8702, 0.1471, 0.0632], ["Hf", 0.9637, 0.6155, 0.3067], ["O", 0.5911, 0.1003, 0.649], ["O", 0.0148, 0.4241, 0.3182], ["Hf", 0.361, 0.7373, 0.7049], ["Hf", 0.73, 0.6414, 0.5831], ["Hf", 0.2192, 0.1654, 0.1627], ["O", 0.6319, 0.2512, 0.1087], ["Hf", 0.2295, 0.2901, 0.6479], ["O", 0.8482, 0.5142, 0.6263], ["Hf", 0.1941, 0.4714, 0.3899], ["O", 0.8783, 0.7637, 0.5986], ["Er", 0.3134, 0.8574, 0.9868], ["O", 0.9093, 0.8427, 0.9449], ["O", 0.4015, 0.215, 0.2043], ["O", 0.9704, 0.8063, 0.3807], ["O", 0.8121, 0.2864, 0.2572], ["O", 0.2689, 0.8793, 0.8003], ["O", 0.484, 0.076, 0.4167], ["Hf", 0.6045, 0.6428, 0.8649], ["O", 0.9676, 0.5417, 0.131], ["O", 0.4958, 0.3175, 0.9419], ["Hf", 0.4891, 0.6666, 0.4112], ["O", 0.7265, 0.4765, 0.1583], ["O", 0.3799, 0.6346, 0.5508], ["O", 0.8203, 0.5395, 0.4018], ["O", 0.9555, 0.0453, 0.8635], ["O", 0.5592, 0.2926, 0.3736], ["O", 0.0778, 0.0435, 0.2055], ["Hf", 0.5554, 0.2453, 0.7702], ["Hf", 0.2939, 0.6331, 0.1614], ["Hf", 0.772, 0.8605, 0.3326], ["Er", 0.4529, 0.9255, 0.2302], ["O", 0.3003, 0.157, 0.5375], ["O", 0.6222, 0.8211, 0.2484], ["O", 0.022, 0.8135, 0.1426], ["Hf", 0.3825, 0.235, 0.3822], ["O", 0.8547, 0.3753, 0.9794], ["Hf", 0.6394, 0.1757, 0.4892], ["Hf", 0.1281, 0.8914, 0.2852], ["O", 0.1778, 0.8785, 0.4745], ["O", 0.294, 0.4767, 0.0619], ["O", 0.4313, 0.8954, 0.6269], ["O", 0.4917, 0.8029, 0.8493], ["O", 0.3504, 0.5655, 0.3224], ["O", 0.8182, 0.7058, 0.2192], ["O", 0.2755, 0.0345, 0.3216], ["Hf", 0.6885, 0.4234, 0.3354], ["Hf", 0.9399, 0.3579, 0.1513], ["O", 0.145, 0.6187, 0.2686], ["O", 0.3689, 0.579, 0.7925], ["O", 0.8342, 0.9569, 0.186], ["Er", 0.8589, 0.4862, 0.8056], ["O", 0.144, 0.98, 0.9842], ["O", 0.4152, 0.8308, 0.3921], ["O", 0.2917, 0.2134, 0.9991], ["O", 0.2185, 0.6854, 0.9858], ["Hf", 0.1637, 0.5969, 0.8405], ["Hf", 0.9726, 0.9842, 0.0582], ["O", 0.2585, 0.8235, 0.1885], ["O", 0.083, 0.2678, 0.1046], ["O", 0.596, 0.5237, 0.4947], ["O", 0.6718, 0.762, 0.4618], ["O", 0.0346, 0.8905, 0.7], ["O", 0.6628, 0.462, 0.829], ["Hf", 0.0553, 0.7658, 0.5538], ["O", 0.5645, 0.6386, 0.6842], ["O", 0.2249, 0.3016, 0.31], ["Hf", 0.3188, 0.3683, 0.9267], ["O", 0.7015, 0.2216, 0.8676], ["Hf", 0.6321, 0.6586, 0.1484], ["O", 0.5896, 0.0323, 0.1318], ["O", 0.7635, 0.6882, 0.7738], ["O", 0.3485, 0.3933, 0.5033], ["O", 0.4885, 0.0872, 0.8629], ["O", 0.3596, 0.0173, 0.0877], ["Hf", 0.874, 0.2098, 0.88], ["Hf", 0.6622, 0.3932, 0.0072], ["Hf", 0.8671, 0.8468, 0.7721], ["Hf", 0.1309, 0.002, 0.8096], ["O", 0.7695, 0.2955, 0.4752], ["Er", 0.9309, 0.3957, 0.5023], ["O", 0.06, 0.5955, 0.4758], ["O", 0.1731, 0.1565, 0.7435], ["O", 0.9215, 0.3059, 0.7483], ["O", 0.1789, 0.4153, 0.8143], ["O", 0.1206, 0.3703, 0.5382], ["Hf", 0.3406, 0.9755, 0.486], ["O", 0.5778, 0.3258, 0.6168], ["Hf", 0.7401, 0.1189, 0.1934], ["O", 0.7232, 0.9424, 0.7667], ["O", 0.9905, 0.6112, 0.8889]]}, "run_times": ["r²SCAN and HSE06 on the channel's crystal in our DFT code (4 atoms): 11 s on 16 vCPUs (Intel Xeon).", "melt, quench and vibrations of the glass with PET-MAD, 6 runs (103 atoms): 1,896 to 2,025 s each on 4 vCPUs (AMD EPYC).", "r²SCAN relaxation of the glass in our DFT code, 6 runs (103 atoms): 362 to 1,810 s each on 16 vCPUs (Intel Xeon).", "levels of the glass in our DFT code, once with HSE06 and twice with dielectric-dependent PBE0, 6 runs (103 atoms): 726 to 2,652 s each on 16 vCPUs (Intel Xeon).", "melt and quench of the insulator on the channel with PET-MAD, 10 runs (283 atoms): 1,047 to 1,320 s each on 16 vCPUs (AMD EPYC, Intel Xeon).", "r²SCAN relaxation of the stack in our DFT code, 10 runs (373 atoms): 425 to 1,900 s each on 16 vCPUs (AMD EPYC, Intel Xeon)."]}